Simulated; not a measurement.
{"formula": "La4RuSe2S", "space_group": "P2/m", "property": "band gap", "method": {"name": "HSE06, without phonons or spin–orbit coupling", "program": "dft", "known_error": "In our tests HSE06 closed several narrow gaps, of up to 0.3 eV, and an optical one of 0.75 eV. A zero can also be false where the real crystal has a lower symmetry."}, "notes": ["The calculation keeps the crystal's symmetry, so it could miss a gap that needs orbitals or charges to order, or atoms to pair."], "structure": {"cell": {"a": 7.348, "b": 4.191, "c": 7.469, "beta": 107.54}, "sites": [["La", "2m", 0.2383, 0, 0.775], ["La", "2n", 0.2389, 0.5, 0.2315], ["Ru", "1a", 0, 0, 0], ["Se", "1f", 0, 0.5, 0.5], ["Se", "1g", 0.5, 0, 0.5], ["S", "1e", 0.5, 0.5, 0]], "relaxed_in": "r²SCAN+rVV10", "starting_structure": "a calculated one from the Alexandria database"}, "values": {"band_gap_eV": 0.0}, "ground_state": {"method": "r²SCAN+rVV10", "program": "dft", "energy_above_hull_meV_per_atom": 37, "band_gap_eV": 0.0, "magnetic_order": "none"}, "run_times": {"this_property": ["HSE06 single point with band energies (8 atoms, 80 k-points, bands at 11 k-points): 40 s on 16 vCPUs (AMD EPYC).", "HSE06 single point (8 atoms, 80 k-points): 30 s on 16 vCPUs (AMD EPYC).", "Together these used 19 vCPU-minutes."]}}